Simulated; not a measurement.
{"formula": "Zn2O(SO4)", "space_group": "C2/m", "property": "surface energy and band edges", "of": {"face": "(0 0 1)", "termination": "O, with S at 1.44 Å beneath it as cut"}, "method": {"name": "r²SCAN on a slab, with HSE06 for the band edges that are marked so", "program": "dft", "known_error": "In our tests on ten faces, ionisation energies were on average 0.4 eV off in HSE06 and 0.8 in r²SCAN, and up to 1.1 and 1.7 too low (MgO), and seven faces' affinities 0.3 and 0.4 eV off on average, and up to 0.9 and 1.2; the surface energy is untested."}, "notes": ["The band edges are the crystal's own, and leave out the face's states in the gap.", "The cut isn't flat, but goes round some atoms.", "The cut breaks 6.7 Zn–O (2.00 Å) bonds per nm², for the two new faces together.", "The slab is bare and stoichiometric. A learned potential (PET-OMat) chose its cut and starting positions, from which r²SCAN relaxed it, with its middle held. A reconstruction may have been missed.", "The remaining notes are on the crystal's structure and ground state.", "The gap in r²SCAN is typically 20 to 30% too narrow, by our tests."], "values": {"surface_energy_J_per_m2": 0.46, "ionisation_energy_eV": 8.57, "electron_affinity_eV": 4.61, "ionisation_energy_hse06_eV": 9.55, "electron_affinity_hse06_eV": 4.16, "gap_at_face_eV": 3.83, "empty_surface_states_below_conduction_bottom_eV": 0.14, "tensile_surface_stress_averaged_over_directions_N_per_m": 1.1, "outer_atoms_move_out_from_slab_middle_A": {"O": -0.05}}, "structure": {"cell": {"a": 9.685, "b": 6.172, "c": 7.626, "beta": 119.27}, "sites": [["Zn", "4e", 0.25, 0.25, 0], ["Zn", "4i", 0.0718, 0, 0.2184], ["S", "4i", 0.3886, 0, 0.6877], ["O", "4i", 0.1539, 0, 0.0294], ["O", "4i", 0.2811, 0, 0.4711], ["O", "4i", 0.3023, 0, 0.8028], ["O", "8j", -0.006, 0.3058, 0.7433]], "relaxed_in": "r²SCAN", "starting_structure": "a calculated one from the Open Quantum Materials Database", "slab": {"atoms": 48, "thickness_A": 20.0, "surface_cell": {"a": 5.74, "b": 5.74, "gamma": 115.0}}}, "ground_state": {"method": "r²SCAN", "program": "dft", "energy_above_hull_meV_per_atom": 14, "magnetic_order": "none"}, "run_times": {"this_property": ["The learned potential PET-OMat, first guess at the structure, which DFT may not use (16 atoms): 24 s on 4 vCPUs (AMD EPYC).", "The learned potential PET-OMat, screening and relaxations of candidate slabs, 3 runs (at most 128 atoms): from 2.2 min (1 face) to 18 min (14 faces) on 16 vCPUs (AMD EPYC), summing to 24 min.", "r²SCAN relaxation in a fixed cell, 6 runs (9 k-points, cell with vacuum): from 15 s (32 atoms, 7 steps) to 58 s (80 atoms, 6 steps) on 16 vCPUs (AMD EPYC), summing to 2.9 min.", "r²SCAN single point, 6 runs (cell with vacuum): from 14 s (48 atoms, 16 k-points) to 36 s (80 atoms, 16 k-points) on 16 vCPUs (AMD EPYC), summing to 2.5 min.", "r²SCAN single point, 7 runs: from 11 s (16 atoms, 72 k-points) to 27 s (32 atoms, 16 k-points, cell with vacuum) on 4 vCPUs (AMD EPYC), summing to 2.1 min.", "r²SCAN single point with band energies, 3 runs (cell with vacuum): from 26 s (48 atoms, 16 k-points, bands at 24 k-points) to 56 s (80 atoms, 16 k-points, bands at 13 k-points) on 16 vCPUs (AMD EPYC), summing to 2.1 min.", "r²SCAN single point with band energies, 2 runs (16 atoms, bands at 1 k-point): 5 s (45 k-points) and 8 s (36 k-points) on 4 vCPUs (AMD EPYC).", "HSE06 single point with band energies (16 atoms, 36 k-points, bands at 2 k-points): 13 s on 16 vCPUs (AMD EPYC).", "HSE06 single point, 3 runs (cell with vacuum): from 34 s (32 atoms, 9 k-points) to 46 s (48 atoms, 4 k-points) on 16 vCPUs (AMD EPYC), summing to 1.9 min.", "Together these used 9.2 vCPU-hours.", "These runs were for 3 cuts of its faces together."]}}